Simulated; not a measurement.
{"formula": "Ba3Sc2O6", "space_group": "I4/mmm", "property": "large polarons", "method": {"name": "r²SCAN, by Fröhlich's model and Feynman's solution of it, from the band masses, the Born charges and the vibrations at Γ", "program": "dft", "known_error": "In our tests on six simple semiconductors and halides, the electrons' coupling lay within 20% of the value that follows from measurements in five (listed by Devreese, arXiv:cond-mat/0004497) and was half of it in CuCl (whose measured phonon we took from memory), and holes, edges of d or f bands and compounds of Pb, Bi or Po weren't tested."}, "notes": ["Masses are in electron masses, at the polar phonons' energy from each band edge, and α is the Fröhlich coupling. The model leaves out short-range forces, which can trap a carrier whatever its α.", "Here k is in the reciprocal vectors of the cell that is given.", "The remaining notes are on the crystal's structure and ground state.", "The gap in r²SCAN is typically 20 to 30% too narrow, by our tests."], "caution": "Some of these results are doubtful; see the notes after them.", "values": {"electron_frohlich_coupling": 3.96, "electron_polaron_binding_meV": 231, "electron_polaron_mass_m_e": null, "hole_frohlich_coupling": 4.29, "hole_polaron_binding_meV": 254, "hole_polaron_mass_m_e": null, "mean_longitudinal_polar_phonon_meV": 57}, "structure": {"cell": {"a": 4.15, "c": 21.412}, "sites": [["Ba", "2a", 0, 0, 0], ["Ba", "4e", 0, 0, 0.1817], ["Sc", "4e", 0, 0, 0.3971], ["O", "4e", 0, 0, 0.3058], ["O", "8g", 0, 0.5, 0.0856]], "relaxed_in": "r²SCAN", "starting_structure": "a calculated one, made by putting other elements into a structure from the Materials Project or the Crystallography Open Database and relaxing it with the learned potential PET-OMat"}, "ground_state": {"method": "r²SCAN", "program": "dft", "energy_above_hull_meV_per_atom": 0, "magnetic_order": "none"}, "notes_on_the_results": {"notes": ["ε∞ is 3.99 and ε₀ is 18.5, and 1/ε∞ − 1/ε₀, as a mean over directions, is 0.196. The longitudinal polar modes that screen most lie between 25 and 82 meV. One mean stands for them only roughly.", "Electrons, at the zone-boundary point k = (0.5, 0.5, 0): the conductivity mass is 1.1, and α uses ⟨√m⟩² = 1.6. Summed over the polar modes, α is 3.96, and with a mean phonon of 55 meV the length √(ħ/2mω) is 6.6 Å. The polaron is bound by 231 meV, and its mass is 6.2. With the band's anisotropy, the coupling is taken to add to the polaron's mass as α = 5.64 would in a round band. By direction and band, the masses run from about 0.72 to 36 or more, so one mass stands for them only roughly. The polaron's mass counts as no value, since at so strong a coupling it rises steeply with any error in α, and the carrier may trap itself.", "Holes, at the zone-boundary point k = (0.5, 0.5, 0): the conductivity mass is 1.5, and α uses ⟨√m⟩² = 1.9. Summed over the polar modes, α is 4.29, and with a mean phonon of 55 meV the length √(ħ/2mω) is 6.0 Å. The polaron is bound by 254 meV, and its mass is 9.5. With the band's anisotropy, the coupling is taken to add to the polaron's mass as α = 5.85 would in a round band. By direction and band, the masses run from about 0.96 to 11 or more, so one mass stands for them only roughly. The polaron's mass counts as no value, since at so strong a coupling it rises steeply with any error in α, and the carrier may trap itself."]}, "run_times": {"this_property": ["r²SCAN DFPT Γ-point phonons, permittivity and Born charges with their ground state (11 atoms, 100 k-points): 2.2 min on 16 vCPUs (AMD EPYC).", "r²SCAN single point with band energies (11 atoms, 64 k-points, bands at 42 k-points): 11 s on 4 vCPUs (Intel Xeon).", "Together these used 36 vCPU-minutes."]}}